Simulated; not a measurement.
{"formula": "Cu3Ti2Nb2O12", "space_group": "C2/m", "property": "orbital make-up of the electronic states", "method": {"name": "r²SCAN+U (U = 3 eV on Cu and 1.4 eV on Ti), with Löwdin's projections of the states", "program": "our DFT code", "known_error": "In our tests on eleven compounds of Cr to Ni, VASP's U, which acts on other orbitals than our DFT code's, gave the d states 1 to 9 points more of the valence edge, in one made the lowest empty state another band's, and moved the d states' centre up by up to 0.4 eV and the anion's p down by up to 0.6 in the five where those were compared, while another choice of orbitals often changes a share by 10 to 60% of itself."}, "notes": ["Our DFT code projects the states on free atoms' orbitals, made orthogonal by Löwdin's method, and our own script averages over energy, so counts and shares are approximate.", "A shell's centre is the mean energy of the middle 80% of its filled states, over all its element's atoms, and its marks are the means around their 10% and 90% points. Its count includes its share of the bonds, so a formally empty shell has one too.", "What a shell has below the lowest energy that is counted, as in the 2s bands of N, O and F, is left out, so its count can be short.", "Energies are from the valence-band top, and states are counted down to −12 eV. A shell may have gaps between its marks, so its centre is a mean and needn't be a level. Weight in a distant band can pull a mark far out, and the centre too.", "The U lowers the filled states of the shell that it acts on and raises the empty ones, so these figures depend on its size.", "The shares of the highest filled and the lowest empty state are means over any states that are degenerate with them. Those within 0.3 eV can differ, since a flatter band nearby can outweigh that state.", "The rest of the states lies in shells that aren't named, such as most elements' outer s, or in no orbital, as between the atoms. Most metals' empty p shells aren't projected on, so their neighbours' counts and shares take in part of that weight.", "The remaining notes are on the crystal's structure and ground state.", "In our tests on ten oxides and oxychlorides of divalent Cu, the gap in r²SCAN with a U missed measured ones by 0.4 eV on average, and was from 1.0 too narrow to 0.4 too wide.", "r²SCAN+U can choose the wrong magnetic order, or give one to a crystal that really has none."], "caution": "The crystal's structure or ground state is in some doubt; see the notes after the results.", "values": {"filled_shells": {"Cu 3d": {"electrons_per_atom": 9.2, "centre_eV": -3.42, "lower_mark_eV": -5.4, "upper_mark_eV": -1.5}, "Ti 3d": {"electrons_per_atom": 1.8, "centre_eV": -3.35, "lower_mark_eV": -5.3, "upper_mark_eV": -1.1}, "Nb 4d": {"electrons_per_atom": 2.5, "centre_eV": -4.27, "lower_mark_eV": -5.9, "upper_mark_eV": -1.5}, "O 2p": {"electrons_per_atom": 5.0, "centre_eV": -2.81, "lower_mark_eV": -5.3, "upper_mark_eV": -0.7}}, "shares_within_0.3_eV_of_the_valence_band_top_percent": {"O 2p": 74, "Cu 3d": 17, "Nb 4d": 3, "Ti 3d": 3, "the rest": 3}, "shares_within_0.3_eV_of_the_conduction_band_bottom_percent": {"Cu 3d": 50, "Nb 4d": 18, "O 2p": 15, "Ti 3d": 14, "the rest": 3}, "shares_of_the_highest_filled_state_percent": {"O 2p": 77, "Cu 3d": 17, "Ti 3d": 2, "Nb 4d": 2, "the rest": 3}, "shares_of_the_lowest_empty_state_percent": {"Cu 3d": 50, "Nb 4d": 24, "Ti 3d": 15, "O 2p": 8, "the rest": 3}}, "structure": {"cell": {"a": 10.475, "b": 7.45, "c": 7.443, "beta": 134.69}, "sites": [["Cu", "2a", 0, 0, 0], ["Cu", "2b", 0, 0.5, 0], ["Cu", "2c", 0, 0, 0.5], ["Ti", "4e", 0.25, 0.25, 0], ["Nb", "4f", 0.25, 0.25, 0.5], ["O", "4i", 0.3148, 0, 0.0028], ["O", "4i", 0.3195, 0, 0.6303], ["O", "8j", 0.0002, 0.1886, 0.6831], ["O", "8j", 0.1887, 0.183, 0.1883]], "relaxed_in": "r²SCAN+U (U = 3 eV on Cu and 1.4 eV on Ti)", "starting_structure": "a calculated one from the Materials Project"}, "ground_state": {"method": "r²SCAN+U", "program": "our DFT code", "energy_above_hull_meV_per_atom": 25, "magnetic_order": "antiferromagnetic"}, "notes_on_the_results": {"notes": ["The remaining notes are on the crystal's structure and ground state.", "The electrons with a U may settle in several states, and this is the lowest that a search found in this cell."]}, "run_times": {"this_property": ["Our DFT code, r²SCAN+U single point with density of states (38 atoms, 4×4×4 k-mesh, 8×8×8 k-mesh for the density of states, spin-polarised): 2.8 min on 16 vCPUs (AMD EPYC)."]}}